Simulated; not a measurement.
{"formula": "Ni2GaSbO6", "space_group": "R3", "property": "surface energy and band edges", "of": {"face": "(0 1 -1 5)", "terminations": ["O, with NiGaO at 0.74 Å beneath it as cut", "O, with NiSbO at 0.70 Å, O at 1.16 Å, O at 1.41 Å and NiGaO at 1.83 Å beneath it as cut"]}, "method": {"name": "r²SCAN+U (U = 2.4 eV on Ni) on a slab", "program": "dft"}, "notes": ["The cut isn't flat, but goes round some atoms.", "The cut breaks 11.3 Ni–O (2.03 to 2.12 Å), 9.0 Ga–O (1.93 to 2.10 Å) and 2.3 Sb–O (1.96 Å) bonds per nm², for the two new faces together.", "The slab's two sides differ, so its energy and stress are their means, and any pair of numbers is in the order of the terminations.", "With a U, the d or f electrons at a face may have several states, and no other was sought.", "The slab is bare and stoichiometric. A learned potential (PET-OMat) chose its cut.", "The values leave out spin–orbit coupling.", "The remaining notes are on the crystal's structure and ground state.", "In our tests on oxides of divalent Mn or Ni, the gap in r²SCAN with a U was mostly too narrow, by up to 1.8 eV.", "r²SCAN+U can choose the wrong magnetic order, or give one to a crystal that really has none."], "caution": "Some of these results are doubtful; see the notes after them.", "structure": {"cell": {"a": 5.109, "c": 13.673}, "sites": [["Ni", "3a", 0, 0, 0], ["Ni", "3a", 0, 0, 0.4968], ["Ga", "3a", 0, 0, 0.2068], ["Sb", "3a", 0, 0, 0.7008], ["O", "9b", 0.0399, 0.6829, 0.2695], ["O", "9b", 0.0403, 0.3559, 0.7695]], "relaxed_in": "r²SCAN+U (U = 2.4 eV on Ni)", "starting_structure": "a calculated one from the Alexandria database", "slab": {"atoms": 80, "thickness_A": 18.6, "surface_cell": {"a": 5.11, "b": 9.04, "gamma": 73.6}}}, "values": {"mean_surface_energy_J_per_m2": null, "ionisation_energy_eV": null, "electron_affinity_eV": null}, "ground_state": {"method": "r²SCAN+U", "program": "dft", "energy_above_hull_meV_per_atom": 34, "magnetic_order": "ferrimagnetic"}, "notes_on_the_results": {"notes": ["As cut, the slab has an electric field inside, from a polar cut or from charge that passes between its sides, and it wasn't relaxed. Another termination of this face needn't have one. Such a field tilts a slab's levels, and makes its energy depend on its thickness. So its figures are unreliable, and none is given as a value.", "The remaining notes are on the crystal's structure and ground state.", "Its opposed Ni moments are equal, as in an antiferromagnet, and it counts as ferrimagnetic only because no symmetry relates their sites."], "on_the_method": {"known_error": "None applies, since it gives no value."}}, "run_times": {"this_property": ["The learned potential PET-OMat, first guess at the structure, which DFT may not use (10 atoms): 12 s on 4 vCPUs (Intel Xeon).", "The learned potential PET-OMat, screening and relaxations of candidate slabs, 6 runs (at most 96 atoms): from 50 s (1 face) to 3.0 min (14 faces) on 16 vCPUs, summing to 9.5 min.", "r²SCAN+U single point, 22 runs (spin-polarised): from 14 s (10 atoms, 336 k-points) to 12 min (90 atoms, 55 k-points, cell with vacuum) on 16 vCPUs, summing to 71 min.", "r²SCAN+U single point, 6 runs (10 atoms, spin-polarised): from 20 s (108 k-points) to 40 s (132 k-points) on 4 vCPUs (Intel Xeon), summing to 3.0 min.", "r²SCAN+U relaxation in a fixed cell, 2 runs (spin-polarised, cell with vacuum, 5 steps): 1.8 min (60 atoms, 15 k-points) and 1.9 min (40 atoms, 9 k-points) on 16 vCPUs.", "r²SCAN+U single point with band energies (60 atoms, 24 k-points, bands at 29 k-points, spin-polarised, cell with vacuum): 3.2 min on 16 vCPUs (AMD EPYC).", "r²SCAN+U single point with band energies (10 atoms, 4×4×4 k-mesh, bands at 1 k-point, spin-polarised): 12 s on 4 vCPUs (Intel Xeon).", "HSE06 single point with band energies (10 atoms, 4×4×4 k-mesh, bands at 1 k-point, spin-polarised): 34 s on 16 vCPUs (AMD EPYC).", "HSE06 single point (40 atoms, 9 k-points, spin-polarised, cell with vacuum): 3.9 min on 16 vCPUs (AMD EPYC).", "Together these used 25 vCPU-hours.", "These runs were for 7 cuts of its faces together."]}}